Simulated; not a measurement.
{"material": "amorphous SiO₂/largely crystalline HfO₂ with an oxide layer of 50% Dy and 50% Mg", "family": "dipole layers between amorphous silica and largely crystalline hafnia", "design": {"dopant": "Mg", "codopant": "Dy", "share": 50}, "added_cations_1e14_per_cm2": {"Dy": 3.63, "Mg": 3.63}, "method": "Learned potentials made this structure. NEP89 quenched the two films, and PET-MAD relaxed them, and then, with every mass set to 25 u, melted the middle of the stack at 5000 K, held it at 3200 K for 4.5 ps, cooled it to 1400 K in 9 ps and then to 100 K, and relaxed it. r²SCAN in our DFT code at 500 eV (PAW, Γ point, dipole correction) then relaxed it for up to 12 steps, towards 0.12 eV/Å. Atoms tagged 0 stayed where the potentials put them, and those tagged 2 moved as one body. The undoped stacks' and crystalline oxides' values were calculated beforehand in our DFT code, with the same PAW files. A threshold shift is the vacuum step of a blank, which is the same stack with a layer of HfO₂, less this stack's. The learned potential is poor for open 4f shells, so it melted Y in place of Dy, and only the DFT relaxation tells the two apart. There Dy is trivalent, with its 4f electrons held in the core, so their levels are left out of the gap.", "check_against_measurements": "This method missed its check: for six elements, differences between mean shifts were 0.32 V off, where 0.25 was allowed and predicting no change gives 0.44. That supports a large change's direction, and not its size. The other quantities are unchecked. Measured with Dy alone, in other stacks: about −0.25 V from a 1 nm cap, of which an unknown share reached the interface (Van Elshocht et al., Journal of Vacuum Science and Technology B 27, 209, 2009).", "limits": "There is no silicon channel, gate metal or fixed charge, and the layer was put at the interface by hand. The potentials have no explicit long-range electrostatics. PET-MAD's energies favour large dipoles more than r²SCAN's do, so it probably exaggerates differences between layers. The slab's free faces can set its gap. The melt's height is fixed by an assumed volume for each oxide, which the added thickness mostly repeats.", "note": "This is one small glass. Its step scatters from glass to glass by 0.6 to 1.2 V, depending on the layer, so only the mean of many is a prediction. A state's shares are as our DFT code divides it among the atoms, and another division would give other shares.", "caution": "Some of these results are doubtful; see the notes after them.", "zero_of_the_shifts": "The blank only adds HfO₂ to HfO₂, which should shift nothing, yet its vacuum step lies 0.26 ± 0.05 V from that of the stack with no layer, for an unknown cause. So the zero of these shifts is unsure by about that much, and those from the blank were mostly more negative than the measured ones.", "threshold_shift_of_all_cells_V": {"mean": -0.388, "standard_error": 0.078, "cells": 128, "mean_from_the_stack_with_no_layer": -0.124}, "r2SCAN": {"vacuum_step_hafnia_less_silica_eV": -1.766, "slab_gap_eV": 3.569, "highest_filled_state_shares": {"Si": 0.03, "O": 0.94, "Hf": 0.0, "Mg": 0.01, "Dy": 0.01}, "lowest_empty_state_shares": {"Si": 0.0, "O": 0.38, "Hf": 0.61, "Mg": 0.0, "Dy": 0.0}, "threshold_shift_V": -0.538, "largest_force_left_eV_per_angstrom": 0.316, "dopants": {"Dy": {"effective_coordination_number": 5.22, "oxygen_bond_angstrom": 2.269, "share_of_its_oxygens_on_Si": 0.55, "share_of_its_oxygens_on_Hf": 0.5}, "Mg": {"effective_coordination_number": 3.92, "oxygen_bond_angstrom": 2.024, "share_of_its_oxygens_on_Si": 0.5, "share_of_its_oxygens_on_Hf": 0.56}}, "Si_O_Si_bridges": 39, "oxygens_on_one_Si": 18, "O_O_bonds": 0}, "structure_from_the_learned_potentials": {"cell_angstrom": [10.5, 10.5, 29.0], "elements": "Si O Si Si Si O O Si O O Si O O O O O Si O Si O O O O Si O Si Si O O O O Si O O O Si Si Si O O O Si Si Si Si O Si O O O O O O Si O O Si O O O O O O O O O Si O O Si O O Hf Hf O O O O Hf O Hf O O O O O O O Hf O O O O Hf Hf O O O Hf Hf O O Hf Hf O O O Hf O O O O O O O Hf Hf O Hf O O O O O O O O Hf O Hf O Hf Hf O O Hf O Hf O Hf O Hf Hf O O O Mg O O O Mg Mg Mg O O Dy O Dy Dy O O Dy", "tags": "000101000001100001110101011000110100001110110110101011000011010011101011212221211122111211212222122122212211221122212211112211121211211221221111111111111111111111", "positions_angstrom": [[4.517, 4.554, 6.366], [3.075, 4.313, 7.059], [4.161, 9.939, 6.383], [1.825, 9.01, 13.718], [8.043, 7.101, 6.449], [4.073, 1.099, 10.419], [4.951, 3.144, 5.709], [3.866, 0.668, 8.864], [1.1, 3.578, 8.726], [8.564, 9.489, 8.815], [5.426, 1.963, 6.726], [8.03, 7.961, 11.009], [8.223, 2.777, 17.239], [9.339, 2.092, 8.454], [1.422, 2.11, 6.619], [8.844, 5.83, 5.852], [1.598, 0.598, 7.199], [8.134, 6.343, 16.518], [4.099, 2.403, 11.388], [9.29, 10.107, 11.437], [9.036, 8.365, 6.511], [5.668, 5.71, 12.438], [6.899, 2.22, 7.292], [2.415, 7.234, 11.559], [2.257, 0.732, 8.678], [5.866, 4.863, 11.019], [8.176, 9.495, 10.41], [7.51, 6.721, 7.946], [4.508, 1.939, 8.08], [8.569, 0.456, 6.557], [3.686, 4.604, 13.783], [4.615, 6.854, 16.508], [5.689, 4.797, 7.473], [6.153, 4.243, 14.741], [2.621, 10.382, 6.164], [6.006, 6.187, 8.245], [9.541, 4.578, 6.568], [8.461, 1.982, 7.073], [0.974, 7.571, 11.001], [5.806, 6.031, 9.866], [6.676, 10.119, 10.634], [9.264, 9.726, 7.347], [2.464, 4.521, 12.702], [5.171, 5.244, 14.003], [1.624, 3.633, 7.173], [8.103, 1.929, 12.314], [10.027, 4.856, 13.992], [5.227, 0.574, 5.911], [4.491, 0.364, 15.152], [0.638, 4.596, 6.308], [1.055, 4.686, 13.44], [5.017, 7.252, 7.524], [6.333, 0.01, 17.127], [8.923, 7.258, 15.398], [9.304, 4.631, 8.201], [4.519, 5.859, 5.375], [5.155, 7.275, 5.898], [0.322, 10.137, 7.392], [2.628, 10.225, 12.996], [8.985, 4.335, 12.895], [6.736, 7.377, 5.514], [2.66, 5.574, 11.528], [4.384, 8.617, 5.476], [4.37, 9.854, 8.023], [5.197, 8.382, 16.814], [9.748, 3.393, 10.659], [8.503, 3.37, 11.721], [8.979, 3.137, 6.051], [2.399, 7.591, 13.209], [10.008, 3.449, 9.086], [4.747, 3.727, 10.74], [3.751, 7.901, 10.965], [3.748, 2.862, 22.105], [2.344, 9.703, 19.423], [8.991, 1.451, 21.62], [3.75, 1.49, 23.579], [2.0, 3.98, 21.803], [1.002, 1.708, 14.051], [0.249, 2.865, 22.1], [5.278, 2.532, 17.616], [6.249, 9.584, 15.121], [1.788, 8.367, 18.14], [5.496, 1.451, 21.619], [3.745, 6.749, 23.55], [9.583, 6.437, 14.15], [0.381, 9.626, 20.02], [7.137, 7.919, 19.656], [2.003, 9.236, 21.791], [5.801, 9.235, 18.768], [2.078, 9.273, 15.317], [7.248, 4.31, 23.623], [9.436, 1.34, 18.72], [3.744, 4.307, 23.625], [0.251, 8.12, 22.071], [5.496, 5.458, 23.189], [8.996, 3.977, 21.808], [7.221, 2.852, 20.002], [3.754, 9.546, 23.609], [9.001, 0.195, 23.197], [4.031, 1.108, 16.914], [5.496, 3.978, 21.813], [0.25, 4.31, 23.618], [7.251, 8.116, 22.075], [5.491, 1.887, 19.538], [0.247, 6.75, 23.543], [5.494, 6.705, 21.597], [8.784, 9.394, 18.034], [8.627, 6.973, 18.436], [5.505, 9.234, 21.794], [2.0, 6.709, 21.593], [5.126, 6.598, 14.945], [10.158, 7.824, 16.306], [7.245, 1.492, 23.58], [0.252, 9.547, 23.609], [0.25, 1.491, 23.57], [9.021, 10.323, 19.827], [3.752, 8.117, 22.073], [7.245, 6.75, 23.552], [0.776, 9.447, 16.714], [2.072, 0.416, 17.741], [2.929, 5.555, 19.318], [1.226, 4.177, 17.711], [8.992, 6.706, 21.594], [7.255, 9.546, 23.614], [4.028, 8.34, 19.794], [5.372, 5.954, 17.673], [0.24, 3.219, 20.054], [2.0, 5.458, 23.182], [9.896, 4.053, 15.35], [7.245, 2.863, 22.106], [10.425, 6.624, 18.91], [8.983, 3.349, 19.169], [8.998, 5.457, 23.184], [4.313, 0.232, 18.919], [8.067, 5.094, 18.744], [5.503, 0.195, 23.198], [2.004, 1.453, 21.618], [1.686, 6.12, 17.972], [9.0, 9.235, 21.792], [2.003, 0.196, 23.195], [10.14, 0.561, 16.107], [3.019, 1.403, 13.893], [8.276, 0.766, 16.934], [7.721, 0.524, 14.958], [5.917, 9.534, 13.196], [2.674, 2.921, 12.124], [9.926, 8.184, 11.896], [4.822, 1.828, 12.713], [2.907, 2.285, 15.792], [7.26, 4.094, 10.963], [2.088, 3.765, 19.597], [6.463, 0.74, 12.276], [4.69, 6.288, 19.616], [7.841, 8.336, 14.929], [3.046, 6.584, 16.559], [0.762, 2.635, 16.171], [0.207, 9.15, 13.517], [5.778, 8.181, 11.502], [6.821, 4.414, 16.776], [6.906, 0.168, 19.682], [3.801, 2.809, 20.01], [9.652, 0.605, 13.484]]}, "structure_after_r2SCAN": {"cell_angstrom": [10.5, 10.5, 29.0], "elements": "Si O Si Si Si O O Si O O Si O O O O O Si O Si O O O O Si O Si Si O O O O Si O O O Si Si Si O O O Si Si Si Si O Si O O O O O O Si O O Si O O O O O O O O O Si O O Si O O Hf Hf O O O O Hf O Hf O O O O O O O Hf O O O O Hf Hf O O O Hf Hf O O Hf Hf O O O Hf O O O O O O O Hf Hf O Hf O O O O O O O O Hf O Hf O Hf Hf O O Hf O Hf O Hf O Hf Hf O O O Mg O O O Mg Mg Mg O O Dy O Dy Dy O O Dy", "tags": "000101000001100001110101011000110100001110110110101011000011010011101011212221211122111211212222122122212211221122212211112211121211211221221111111111111111111111", "positions_angstrom": [[4.517, 4.554, 6.366], [3.075, 4.313, 7.059], [4.161, 9.939, 6.383], [1.948, 8.929, 13.639], [8.043, 7.101, 6.449], [4.144, 1.017, 10.412], [4.951, 3.144, 5.709], [3.866, 0.668, 8.864], [1.1, 3.578, 8.726], [8.564, 9.489, 8.815], [5.426, 1.963, 6.726], [8.103, 7.912, 10.97], [8.757, 2.676, 16.75], [9.339, 2.092, 8.454], [1.422, 2.11, 6.619], [8.844, 5.83, 5.852], [1.598, 0.598, 7.199], [8.23, 6.061, 16.138], [4.227, 2.356, 11.305], [9.411, 10.034, 11.366], [9.036, 8.365, 6.511], [5.74, 5.629, 12.381], [6.899, 2.22, 7.292], [2.589, 7.281, 11.331], [2.257, 0.732, 8.678], [5.991, 4.822, 10.967], [8.24, 9.455, 10.407], [7.51, 6.721, 7.946], [4.508, 1.939, 8.08], [8.569, 0.456, 6.557], [3.675, 4.567, 13.62], [4.748, 6.665, 16.352], [5.689, 4.797, 7.473], [6.092, 4.061, 14.64], [2.621, 10.382, 6.164], [6.006, 6.187, 8.245], [9.541, 4.578, 6.568], [8.461, 1.982, 7.073], [1.106, 7.516, 10.852], [5.862, 6.013, 9.86], [6.758, 10.084, 10.691], [9.264, 9.726, 7.347], [2.611, 4.562, 12.366], [5.196, 5.132, 13.891], [1.624, 3.633, 7.173], [8.168, 1.851, 12.213], [10.293, 4.95, 13.719], [5.227, 0.574, 5.911], [4.609, 0.289, 15.192], [0.638, 4.596, 6.308], [1.107, 4.84, 12.798], [5.017, 7.252, 7.524], [6.765, -0.347, 17.02], [9.048, 7.089, 15.161], [9.304, 4.631, 8.201], [4.519, 5.859, 5.375], [5.155, 7.275, 5.898], [0.322, 10.137, 7.392], [2.732, 10.249, 13.095], [9.102, 4.105, 13.048], [6.736, 7.377, 5.514], [3.01, 5.643, 11.266], [4.384, 8.617, 5.476], [4.37, 9.854, 8.023], [5.312, 8.19, 16.69], [9.832, 3.387, 10.671], [8.6, 3.316, 11.736], [8.979, 3.137, 6.051], [2.618, 7.608, 12.994], [10.008, 3.449, 9.086], [4.974, 3.611, 10.641], [3.856, 8.047, 10.715], [4.117, 2.556, 21.848], [2.645, 9.421, 19.234], [9.36, 1.145, 21.362], [4.119, 1.184, 23.322], [2.37, 3.674, 21.546], [1.09, 1.83, 13.85], [0.618, 2.559, 21.843], [5.652, 2.27, 17.38], [6.364, 9.438, 15.049], [2.013, 8.079, 17.977], [5.866, 1.145, 21.362], [4.115, 6.443, 23.293], [9.69, 6.496, 13.772], [0.708, 9.476, 19.831], [7.538, 7.721, 19.311], [2.372, 8.93, 21.534], [6.064, 8.972, 18.593], [2.064, 8.979, 15.257], [7.618, 4.004, 23.366], [9.636, 1.216, 18.444], [4.114, 4.001, 23.368], [0.621, 7.814, 21.814], [5.866, 5.152, 22.932], [9.366, 3.671, 21.551], [7.611, 2.634, 19.695], [4.124, 9.24, 23.352], [9.371, -0.111, 22.94], [4.076, 1.043, 16.867], [5.866, 3.672, 21.556], [0.62, 4.004, 23.361], [7.62, 7.81, 21.818], [5.929, 1.627, 19.302], [0.617, 6.444, 23.286], [5.863, 6.399, 21.34], [9.342, 9.295, 17.746], [8.91, 6.758, 18.07], [5.875, 8.928, 21.537], [2.37, 6.403, 21.336], [5.234, 6.504, 14.784], [10.272, 7.466, 16.214], [7.615, 1.186, 23.323], [0.622, 9.241, 23.352], [0.62, 1.185, 23.313], [9.357, 10.174, 19.605], [4.122, 7.811, 21.816], [7.615, 6.444, 23.294], [0.822, 9.238, 16.702], [2.236, 0.146, 17.629], [3.049, 5.239, 18.978], [0.922, 4.003, 17.679], [9.362, 6.4, 21.337], [7.624, 9.24, 23.357], [4.321, 8.014, 19.584], [5.542, 5.724, 17.455], [0.623, 2.783, 19.844], [2.369, 5.152, 22.925], [10.6, 4.467, 15.186], [7.615, 2.557, 21.849], [10.63, 6.482, 18.802], [9.505, 3.247, 18.796], [9.367, 5.151, 22.927], [4.6, -0.01, 18.711], [8.354, 4.892, 18.43], [5.873, -0.111, 22.941], [2.374, 1.147, 21.36], [1.761, 5.901, 17.728], [9.37, 8.929, 21.535], [2.373, -0.11, 22.938], [10.346, 0.371, 15.77], [3.1, 1.473, 13.842], [8.55, 0.617, 16.658], [7.801, 0.441, 14.733], [5.925, 9.429, 13.162], [2.786, 2.95, 11.878], [10.037, 8.05, 11.791], [4.884, 1.818, 12.683], [2.91, 2.224, 15.783], [7.44, 4.164, 10.984], [2.389, 3.472, 19.442], [6.548, 0.684, 12.359], [4.813, 5.984, 19.334], [8.03, 8.284, 14.856], [3.188, 6.315, 16.372], [0.7, 2.598, 15.931], [0.356, 9.076, 13.335], [5.845, 8.143, 11.445], [7.005, 4.155, 16.59], [7.244, -0.111, 19.495], [4.173, 2.565, 19.729], [9.799, 0.517, 13.322]]}, "notes_on_the_results": {"known_limit": "Where our DFT code holds a lanthanide's 4f shell in the core, it uses pslibrary's PAW files with an added f projector. That projector was set by agreement with VASP, so a repeat in VASP isn't wholly independent. "}, "run_times": ["melt and quench of 2 cells with the learned potential PET-MAD, 64 runs (162 atoms): 2,444 to 7,464 s each on 4 vCPUs (AMD EPYC, Intel Xeon).", "r²SCAN relaxation in our DFT code, 128 runs (162 atoms): 111 to 1,557 s each on 16 vCPUs (AMD EPYC, Intel Xeon).", "HSE06 single point in our DFT code, 4 runs (162 atoms): 434 to 1,188 s each on 16 vCPUs (AMD EPYC, Intel Xeon)."]}